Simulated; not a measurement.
{"formula": "BiTa7O19", "space_group": "P-6c2", "property": "point defect", "of": {"defect": "Bi vacancy"}, "method": {"name": "r²SCAN supercell at one k-point, searched from several starting structures in PBEsol, corrected for its size, and set against HSE06's band edges", "program": "VASP 6.6.1, with our DFT code for the band edges and the permittivity, and pydefect 0.10.1 for the correction"}, "notes": ["Charges from +3 to −3 were calculated, in a supercell of 162 atoms whose images lie 10.8 Å apart. There, at one mean-value k-point, away from Γ, VASP relaxed 43 defect structures with PBEsol, and then, with r²SCAN, the best at each charge that the defect held. A relaxation stops, often at its first step in the second functional, once it is predicted to gain under 4 meV more in the first or 8 meV in the second, and that gain is counted. One that runs out of steps may have up to 50 meV left. The size correction (after Kumagai and Oba) uses a static permittivity of 40 to 75 by axis.", "The band edges are HSE06's, by our DFT code, 4.4 eV apart. Aligned by the mean electrostatic potential, HSE06's valence-band top lies 0.55 eV below r²SCAN's, and its conduction-band bottom 0.30 eV above r²SCAN's, whose gap is 3.57 eV with the supercell's settings. These values leave out spin–orbit coupling, which narrows the ground state's gap by 0.31 eV. Unless it is said below, a deep level stays put while those edges move, so its depth changes by that edge's shift.", "Only the nearest neighbours are listed, so longer bonds may be left out.", "The remaining notes are on the crystal's structure and ground state.", "With spin–orbit coupling a gap in r²SCAN is usually too narrow, so it needn't be nearer the real one than the gap without."], "caution": "Some of these results are doubtful; see the notes after them.", "structure": {"cell": {"a": 6.226, "c": 20.055}, "sites": [["Bi", "2a", 0, 0, 0], ["Ta", "2c", "1/3", "2/3", 0], ["Ta", "12l", 0.0266, 0.3341, 0.1564], ["O", "4g", 0, 0, 0.134], ["O", "4h", "1/3", "2/3", 0.1669], ["O", "6k", 0.0437, 0.2922, 0.25], ["O", "12l", 0.0991, 0.3832, 0.0571], ["O", "12l", 0.4209, 0.0875, 0.6537]], "relaxed_in": "r²SCAN", "starting_structure": "a measured one from the Crystallography Open Database"}, "values": {"stable_charges": null, "transition_levels": null, "formation_energy_with_fermi_level_at_valence_band_top_eV": null, "formation_energy_with_fermi_level_in_mid_gap_eV": null}, "ground_state": {"method": "r²SCAN", "program": "our DFT code", "energy_above_hull_meV_per_atom": 0, "magnetic_order": "none"}, "notes_on_the_results": {"notes": ["The defect's levels aren't settled, since at a charge of +2 a run didn't finish or didn't settle.", "The study goes on without counting those runs of the defect, so none of the numbers below is settled. That leaves no calculated state at a charge of +2, though one there may be stable. It may lie far lower, so any formation energy below may be far too high, and any charge beyond those that were calculated is a guess. As the Fermi level rises through the gap, the defect's charge goes from 0 to −3. (0/−3) lies 0.94 eV above the valence-band top and 3.47 eV below the conduction-band bottom. It takes more than one electron at once (negative U), and there the charge −1 lies 0.44 eV higher and −2 lies 0.20 eV higher with its hole self-trapped (and its self-interaction taken out).", "At a charge of −3, its 8 nearest O (at first 2.43 to 2.69 Å away) move about 0.15 Å outwards. At a charge of 0, with one unpaired electron and 93% of the atoms' spin on two O, one O atom nearby moves 1.2 Å, and then has 1 O at 1.34 Å.", "Formation energy, not settled: 1.12 eV with the Fermi level in mid-gap (4.91 eV at the valence-band top and −5.50 eV at the conduction-band bottom), under the conditions of growth that favour the defect most, with a chemical potential, counted from the element at 0 K, of −2.36 eV for Bi, in equilibrium with O₂ gas at 1000 K and 1 bar and solid Ta₂O₅ (structure by analogy). Under the conditions that favour it least, it costs 2.36 eV more. Where the energy is below zero, the defect would form until it had moved the Fermi level.", "At a charge of 0 the defect can capture an electron from the conduction-band bottom, which frees 3.03 eV. Its luminescence isn't settled, since its levels aren't, so these numbers are only for information. The atoms then move, by 4.7 amu^½ Å in mass-weighted distance, and give 1.49 eV to phonons, so the emission peaks at 1.54 eV. Of that relaxation, 0.18 eV is the correction for the cell's size, mostly for the ions' polarisation beyond it. The motion and its forces are only those within the cell. By the forces that set off that motion, the phonons' mean energy is 78 meV, and so the Huang–Rhys factor is 19. That makes the band 0.80 eV wide at half its height in the cold, and 0.84 eV at 300 K. The two states' parabolas cross 0.40 eV up, which is the classical barrier to capture without light. Any error in HSE06's gap passes into these energies. This capture is at the level (0/−1), 1.38 eV above the valence-band top and 3.03 eV below the conduction-band bottom. That isn't among the levels above, since the state at a charge of −1 misses being stable by 0.44 eV where it comes nearest. In that state, one O atom nearby moves 1.1 Å, and then has 1 O at 1.51 Å.", "At a charge of −1 or above, the vacancy's holes can bond the anions around it in many ways. So further starting structures brought those anions together, or moved one towards the empty site. The most promising new structures, if any, were also relaxed in r²SCAN, and count where it finds them clearly lower. A still lower one isn't ruled out. At a charge of +1, r²SCAN's own state would be stable. It is left out, since this method can't put a further hole's energy on the same footing as the trapped first one's, so the defect may well turn positive.", "These further numbers aren't settled. A state at a charge of +3 isn't counted, since this method can't put a further, loosely held hole on the same footing as the trapped first one. If it is counted, then by r²SCAN's own states, at +3, +1, 0, −1 and −3, without the trapped one, (+3/0) lies 0.52 eV above the valence-band top.", "The remaining notes are on the crystal's structure and ground state.", "The ground state's band edges weren't searched for again with spin–orbit coupling, so its gap with that may be too wide.", "Without spin–orbit coupling, a wide gap in r²SCAN of an oxide of Bi is typically within about 10% of the measured edge of absorption."], "on_the_method": {"known_error": "This sort of defect wasn't checked systematically, but donors' levels deeper than 0.1 eV were 0.4 eV from measured ones on average, and anion vacancies' 0.6 eV; formation energies were 0.5 eV off for Schottky and Frenkel pairs, nearly all in halides, and a like calculation of neutral oxygen vacancies was 0.8 eV off."}}, "run_times": {"this_property": ["Our DFT code, r²SCAN single point (54 atoms, 32 k-points): 49 s on 4 vCPUs (AMD EPYC).", "Our DFT code, HSE06 single point with band energies (54 atoms, 9 k-points, bands at 1 k-point): 3.2 min on 16 vCPUs (AMD EPYC).", "Our DFT code, r²SCAN single point with band energies (54 atoms, 50 k-points, bands at 4 k-points): 45 s on 4 vCPUs (Intel Xeon 6975P-C).", "Our DFT code, r²SCAN DFPT Γ-point phonons, permittivity and Born charges with their ground state (54 atoms, 32 k-points, further k-points of its own for the field's response): 8.1 min on 16 vCPUs (AMD EPYC).", "pydefect, finite-size charge corrections, 54 runs: 2 to 6 s each on 4 vCPUs, summing to 2.7 min.", "Its runs, timed or not, include those on the perfect crystal, and any on an element, but not those behind its hull of competing phases."]}}